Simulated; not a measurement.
{"formula": "ZrTiPd2Sn2", "space_group": "Pm", "property": "relaxed structure and formation energy", "method": {"name": "r²SCAN", "program": "dft", "known_error": "On alloys and other crystals with few anions or none in our tests, it missed measured formation enthalpies by 0.05 eV per atom and volumes by 1.5% on average. Its competing phases and elements may have used any of our builds. Put on one zero, their energies agreed within 0.13 meV per atom in nine of ten, but about one magnetic run in fifty ended in another state."}, "notes": ["A learned potential took the relaxation's first steps, and DFT finished it. No distortion of lower symmetry was looked for, except any that an order of spins or orbitals brings, so the crystal may be unstable against one.", "The values with spin–orbit coupling rest on a further run, with no atom moved. All the others leave it out.", "The hull is built from a list of measured and predicted phases of these elements, in the same method. Most of those were relaxed by a learned potential and then loosely by DFT, which in a few left the potential's cell as it was.", "In our tests the cohesive energies of 22 transition metals missed by 0.4 eV per atom on average, and a compound carries its elements' errors in proportion.", "A label such as Zr1 counts that element's sites, in the structure's order.", "Our list of phases has no other structure of this formula, so none was compared.", "In an intermetallic compound, boride, carbide or silicide of a transition metal, the gap in r²SCAN can be too wide as well as too narrow."], "caution": "Some of these results are doubtful; see the notes after them.", "values": {"formation_energy_eV_per_atom": -0.738, "energy_above_hull_meV_per_atom": 11, "cohesive_energy_eV_per_atom": 4.92, "band_gap_eV": 0.55, "gap_is_direct": true, "least_direct_gap_eV": 0.55, "density_g_per_cm3": 7.95, "volume_Å3_per_atom": 20.52, "magnetic_order": "none", "formation_energy_with_spin_orbit_eV_per_atom": -0.737, "band_gap_with_spin_orbit_eV": 0.52, "least_direct_gap_with_spin_orbit_eV": 0.52, "dimensions_of_bonding": 3, "is_polar": true, "nearest_neighbours_Å": {"Pd–Sn": 2.65, "Ti–Pd": 2.66, "Zr–Pd": 2.72}, "neighbours": {"Zr1, Zr2, Zr3 and Zr4": "4 Pd at 2.72 to 2.76 Å and 6 Sn at 3.10 to 3.21 Å", "Ti1, Ti2, Ti3 and Ti4": "4 Pd at 2.66 to 2.70 Å and 6 Sn at 3.08 to 3.16 Å", "Pd1": "4 Zr (3 at 2.72 and 1 at 2.74 Å) and 4 Sn (3 at 2.75 and 1 at 2.77 Å)", "Pd2, Pd4 and Pd8": "4 Sn at 2.65 to 2.71 Å, 3 Ti at 2.68 to 2.70 Å and 1 Zr at 2.75 to 2.76 Å", "Pd3, Pd5 and Pd7": "4 Sn at 2.67 to 2.74 Å, 2 Ti at 2.67 to 2.70 Å and 2 Zr at 2.74 to 2.76 Å", "Pd6": "1 Ti at 2.66 Å, 4 Sn (2 at 2.71, 1 at 2.73 and 1 at 2.80 Å) and 3 Zr (2 at 2.72 and 1 at 2.74 Å)", "Sn1 and Sn6": "4 Pd at 2.65 to 2.73 Å, 2 Zr at 3.10 to 3.16 Å and 4 Ti at 3.08 to 3.15 Å", "Sn2": "4 Pd (1 at 2.67, 2 at 2.71 and 1 at 2.75 Å), 2 Ti at 3.11 Å and 4 Zr (1 at 3.14, 1 at 3.15 and 2 at 3.16 Å)", "Sn3": "4 Pd (2 at 2.66 and 2 at 2.69 Å), 5 Ti (1 at 3.08 and 4 at 3.13 Å) and 1 Zr at 3.15 Å", "Sn4 and Sn8": "4 Pd at 2.68 to 2.80 Å, 3 Ti at 3.09 to 3.11 Å and 3 Zr at 3.15 to 3.21 Å", "Sn5": "4 Pd (2 at 2.73 and 2 at 2.75 Å), 1 Ti at 3.08 Å and 5 Zr (4 at 3.14 and 1 at 3.21 Å)", "Sn7": "4 Pd at 2.74 Å, 4 Zr at 3.13 Å and 2 Ti at 3.15 and 3.16 Å"}, "lowest_mixture_of_other_formulas": [{"formula": "TiPdSn", "space_group": "F-43m", "share_of_atoms": 0.5, "formation_energy_eV_per_atom": -0.635, "structure_is_from": "the Materials Project"}, {"formula": "ZrPdSn", "space_group": "F-43m", "share_of_atoms": 0.5, "formation_energy_eV_per_atom": -0.863, "structure_is_from": "the Materials Project"}], "energy_above_that_mixture_meV_per_atom": 11}, "structure": {"cell": {"a": 8.863, "b": 4.433, "c": 13.293, "beta": 109.46}, "sites": [["Zr", "1a", 0, 0, 0], ["Zr", "1a", 0.2501, 0, 0.4984], ["Zr", "1a", 0.5012, 0, 0.0002], ["Zr", "1b", 0.1243, 0.5, 0.748], ["Ti", "1a", 0.7481, 0, 0.4969], ["Ti", "1b", 0.3759, 0.5, 0.25], ["Ti", "1b", 0.6244, 0.5, 0.7469], ["Ti", "1b", 0.875, 0.5, 0.2502], ["Pd", "1a", 0.1863, 0, 0.8739], ["Pd", "1a", 0.4399, 0, 0.3716], ["Pd", "1a", 0.6871, 0, 0.8702], ["Pd", "1a", 0.9329, 0, 0.3725], ["Pd", "1b", 0.0638, 0.5, 0.1298], ["Pd", "1b", 0.3177, 0.5, 0.6242], ["Pd", "1b", 0.5669, 0.5, 0.1295], ["Pd", "1b", 0.8066, 0.5, 0.6201], ["Sn", "1a", 0.1257, 0, 0.2511], ["Sn", "1a", 0.379, 0, 0.7489], ["Sn", "1a", 0.6263, 0, 0.2511], ["Sn", "1a", 0.8682, 0, 0.7438], ["Sn", "1b", 0.2523, 0.5, 0.0038], ["Sn", "1b", 0.5023, 0.5, 0.4955], ["Sn", "1b", 0.7501, 0.5, 0.9989], ["Sn", "1b", 0.9943, 0.5, 0.4963]], "relaxed_in": "r²SCAN", "before_relaxation": {"source": "a calculated one from the Open Quantum Materials Database", "space_group": "Pm", "cell": {"a": 8.9, "b": 4.452, "c": 13.351, "beta": 109.46}, "sites": [["Zr", "1a", 0, 0, 0], ["Zr", "1a", 0.2499, 0, 0.4982], ["Zr", "1a", 0.501, 0, 0.0001], ["Zr", "1b", 0.1241, 0.5, 0.7478], ["Ti", "1a", 0.7483, 0, 0.4971], ["Ti", "1b", 0.376, 0.5, 0.25], ["Ti", "1b", 0.6244, 0.5, 0.7472], ["Ti", "1b", 0.875, 0.5, 0.25], ["Pd", "1a", 0.1862, 0, 0.8738], ["Pd", "1a", 0.4401, 0, 0.3717], ["Pd", "1a", 0.6868, 0, 0.8702], ["Pd", "1a", 0.9328, 0, 0.3723], ["Pd", "1b", 0.0639, 0.5, 0.1298], ["Pd", "1b", 0.3177, 0.5, 0.6241], ["Pd", "1b", 0.5667, 0.5, 0.1295], ["Pd", "1b", 0.8065, 0.5, 0.6202], ["Sn", "1a", 0.1259, 0, 0.2511], ["Sn", "1a", 0.3787, 0, 0.7487], ["Sn", "1a", 0.6262, 0, 0.2511], ["Sn", "1a", 0.8683, 0, 0.7439], ["Sn", "1b", 0.2522, 0.5, 0.0036], ["Sn", "1b", 0.5022, 0.5, 0.4956], ["Sn", "1b", 0.7501, 0.5, 0.999], ["Sn", "1b", 0.9942, 0.5, 0.4962]]}}, "notes_on_the_results": {"notes": ["With a gap as narrow as this crystal's, r²SCAN can put the wrong valley lowest, as it does in Ge.", "The formation energy is relative to ω-Zr (lower in r²SCAN than its usual form), ω-Ti (lower in r²SCAN than its usual form), fcc Pd (ferromagnetic in r²SCAN, unlike the real metal; the moments lower that metal by about 10 meV per Pd atom) and grey Sn.", "No moments survive from a start with parallel spins.", "The band gap is direct, at Γ. The conduction bands are as low at the zone-boundary point k = (0, 0.5, 0.5), to within 0.01 eV. Here k is in the reciprocal axes of the conventional cell."]}, "run_times": {"relaxation_and_ground_state": ["The learned potential PET-MAD, first guess at the structure, which DFT may not use (24 atoms): 13 s on 4 vCPUs (Intel Xeon).", "r²SCAN single point, 2 runs (24 atoms): 34 s (24 k-points) and 67 s (18 k-points, spin-polarised) on 4 vCPUs (AMD EPYC).", "r²SCAN single point, 2 runs (24 atoms): 25 s (72 k-points) and 28 s (96 k-points) on 16 vCPUs (AMD EPYC).", "r²SCAN relaxation (24 atoms, 48 k-points, 4 steps): 36 s on 16 vCPUs (AMD EPYC).", "r²SCAN single point with band energies, 2 runs (24 atoms, 48 k-points): 25 s (bands at 10 k-points) and 66 s (bands at 99 k-points) on 16 vCPUs (AMD EPYC).", "r²SCAN+SOC single point with band energies (24 atoms, 24 k-points, bands at 12 k-points): 1.7 min on 16 vCPUs (Intel Xeon).", "Together these used 83 vCPU-minutes."]}}